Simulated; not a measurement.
{"formula": "AgC3O5N5", "space_group": "P2_1/c", "property": "electric field gradients and quadrupole couplings", "method": {"name": "r²SCAN", "program": "dft", "known_error": "In our tests on 74 crystals, 83 quadrupole couplings of various elements lay typically 10% from the measured ones, and within 25% four times in five, though small ones can be far off."}, "notes": ["The gradients are for atoms at rest. Vzz is the tensor's principal value of largest size. A coupling is the size of eQVzz/h, for the isotope's tabulated quadrupole moment Q (Stone, IAEA, INDC(NDS)-0833, 2021). A site's number counts its element's sites in the structure's order.", "The remaining notes are on the crystal's structure and ground state.", "r²SCAN puts Cu's and Ag's filled d levels too high, so such a compound's gap is typically 0.8 to 1.5 eV too narrow, and can close."], "caution": "Some of these results are doubtful; see the notes after them.", "values": {"sites": {"Ag": {"Vzz_1e21_V_per_m2": 6.31, "asymmetry": 0.71}, "C1": {"Vzz_1e21_V_per_m2": -4.25, "asymmetry": 0.46}, "C2": {"Vzz_1e21_V_per_m2": 1.68, "asymmetry": 0.4}, "C3": {"Vzz_1e21_V_per_m2": 1.05, "asymmetry": 0.49}, "O1": {"Vzz_1e21_V_per_m2": -20.8, "asymmetry": 0.96, "isotope": "17O", "quadrupole_coupling_size_MHz": 12.9, "highest_NQR_line_MHz": 3.43}, "O2": {"Vzz_1e21_V_per_m2": -21.1, "asymmetry": 0.94, "isotope": "17O", "quadrupole_coupling_size_MHz": 13.1, "highest_NQR_line_MHz": 3.5}, "O3": {"Vzz_1e21_V_per_m2": 20.9, "asymmetry": 0.89, "isotope": "17O", "quadrupole_coupling_size_MHz": 12.9, "highest_NQR_line_MHz": 3.48}, "O4": {"Vzz_1e21_V_per_m2": 20.9, "asymmetry": 0.69, "isotope": "17O", "quadrupole_coupling_size_MHz": 12.9, "highest_NQR_line_MHz": 3.6}, "O5": {"Vzz_1e21_V_per_m2": 19.5, "asymmetry": 0.43, "isotope": "17O", "quadrupole_coupling_size_MHz": 12.1, "highest_NQR_line_MHz": 3.51}, "N1": {"Vzz_1e21_V_per_m2": 1.81, "asymmetry": 0.26, "Vzz_axis": "at 28° to its shortest bond (to O)", "isotope": "14N", "quadrupole_coupling_size_MHz": 0.894, "highest_NQR_line_MHz": 0.728}, "N2": {"Vzz_1e21_V_per_m2": 2.19, "asymmetry": 0.27, "Vzz_axis": "at 30° to its shortest bond (to O)", "isotope": "14N", "quadrupole_coupling_size_MHz": 1.08, "highest_NQR_line_MHz": 0.886}, "N3": {"Vzz_1e21_V_per_m2": 9.89, "asymmetry": 0.85, "Vzz_axis": "towards a neighbouring O", "isotope": "14N", "quadrupole_coupling_size_MHz": 4.89, "highest_NQR_line_MHz": 4.71}, "N4": {"Vzz_1e21_V_per_m2": -11.0, "asymmetry": 0.27, "Vzz_axis": "at 57° to its shortest bond (to N)", "isotope": "14N", "quadrupole_coupling_size_MHz": 5.43, "highest_NQR_line_MHz": 4.43}, "N5": {"Vzz_1e21_V_per_m2": -11.3, "asymmetry": 0.6, "Vzz_axis": "at 29° to its shortest bond (to C)", "isotope": "14N", "quadrupole_coupling_size_MHz": 5.56, "highest_NQR_line_MHz": 5.01}}}, "structure": {"cell": {"a": 10.09, "b": 5.091, "c": 14.322, "beta": 103.53}, "sites": [["Ag", "4e", 0.1285, 0.1582, 0.1314], ["C", "4e", 0.2149, 0.5266, 0.3564], ["C", "4e", 0.3201, 0.1505, 0.8413], ["C", "4e", 0.4531, 0.2052, 0.9017], ["O", "4e", 0.0546, 0.66, 0.7954], ["O", "4e", 0.0969, 0.6635, 0.4681], ["O", "4e", 0.1786, 0.6768, 0.2042], ["O", "4e", 0.2292, 0.1791, 0.9966], ["O", "4e", 0.4241, 0.0526, 0.2781], ["N", "4e", 0.1456, 0.6885, 0.2831], ["N", "4e", 0.1771, -0.008, 0.9428], ["N", "4e", 0.3056, 0.1994, 0.2656], ["N", "4e", 0.4714, 0.5977, 0.5139], ["N", "4e", 0.4882, 0.6112, 0.1387]], "relaxed_in": "r²SCAN", "starting_structure": "a measured one from the Crystallography Open Database"}, "ground_state": {"method": "r²SCAN", "program": "dft", "energy_above_hull_meV_per_atom": 906, "magnetic_order": "none"}, "notes_on_the_results": {"notes": ["By Löwdin's projections, N3's p orbital along the axis of Vzz holds 0.89 electrons, and the two across it 1.36 each on average; N4's p orbital along the axis of Vzz holds 1.55 electrons, and the two across it 1.05 each on average; N5's p orbital along the axis of Vzz holds 1.51 electrons, and the two across it 1.00 each on average. These counts move charge from anions to cations, so they compare only between sites with like neighbours, and to about 0.03 electron. In our tests such counts followed large changes of a gradient, but not always those of about 10%.", "Where the asymmetry is near 1, Vzz's sign and axis say little."]}, "run_times": {"this_property": ["r²SCAN single point with electric field gradients (56 atoms, 60 k-points): 25 s on 16 vCPUs (AMD EPYC).", "r²SCAN single point (56 atoms, 60 k-points): 40 s on 16 vCPUs (AMD EPYC).", "Together these used 17 vCPU-minutes."]}}